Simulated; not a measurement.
{"formula": "KEuPS4", "space_group": "Pnma", "property": "band gap and magnetic moments under pressure", "method": {"name": "r²SCAN+rVV10, from cells of slightly less and more volume with the shape and atoms relaxed, at 0 K", "program": "dft", "known_error": "In our tests of r²SCAN on nine mostly stiff crystals without moments, the gap's dE/d ln V was on average 1.0 eV from the measured one and its dE/dP 7 meV per GPa, though a soft crystal's error per GPa can be many times that, and those tests say nothing of a magnet's slopes."}, "notes": ["The remaining notes are on the crystal's structure and ground state.", "r²SCAN can make the volume of a compound of divalent Eu 5% too small.", "r²SCAN puts europium's filled 4f states too high, so the real gap may be much wider than r²SCAN's.", "r²SCAN+rVV10 can choose the wrong magnetic order, or give one to a crystal that really has none."], "caution": "Some of these results are doubtful; see the notes after them.", "structure": {"cell": {"a": 16.644, "b": 6.581, "c": 6.42}, "sites": [["K", "4c", 0.2115, 0.25, 0.0181], ["Eu", "4c", 0.4782, 0.25, 0.205], ["P", "4c", 0.4022, 0.25, 0.719], ["S", "4c", 0.0232, 0.25, 0.8465], ["S", "4c", 0.3319, 0.25, 0.4606], ["S", "8d", 0.1212, 0.5012, 0.4002]], "relaxed_in": "r²SCAN+rVV10", "starting_structure": "a measured one from the Crystallography Open Database"}, "values": {"gap_slope_with_pressure_meV_per_GPa": -28.9, "gap_slope_with_log_volume_eV": 0.66, "least_direct_gap_slope_with_log_volume_eV": 0.72, "log_moment_slope_with_log_volume": 0.0, "hydrostatic_bulk_modulus_GPa": 23.0}, "ground_state": {"method": "r²SCAN+rVV10", "program": "dft", "energy_above_hull_meV_per_atom": 0, "band_gap_eV": 0.46, "magnetic_order": "ferromagnetic", "kind_of_order_is_decided_in_this_method": false}, "notes_on_the_results": {"notes": ["With 2% less and more volume (steps of 0.02 in ln V), and the shape and atoms relaxed, in the same magnetic order, the pressure changes by +0.48 and −0.43 GPa, which is a bulk modulus of 23.0 GPa. Each 1% of volume changes a by 0.24%, b by 0.22% and c by 0.54%.", "The r²SCAN+rVV10 gap changes by −12 meV when squeezed and by +14 meV when stretched, so dE/d ln V is 0.66 eV and dE/dP is −28.9 meV per GPa.", "The least direct gap changes by −13 meV when squeezed and by +16 meV when stretched, so its dE/d ln V is 0.72 eV and its dE/dP is −31.4 meV per GPa.", "The integral of the spin density's size, which is 1.02 μB per atom, changes by −0.01% when squeezed and by +0.01% when stretched, so d ln m/d ln V is 0.00. The net moment doesn't change.", "A slope of under 1 eV in the volume is within the method's error, so even its sign is unsure.", "The remaining notes are on the crystal's structure and ground state.", "The magnetic order is undecided, since the lowest states are too close to rank with confidence."]}, "run_times": {"this_property": ["r²SCAN+rVV10 relaxation in a fixed cell, 6 runs (28 atoms, 60 k-points, spin-polarised): from 25 s (1 step) to 1.8 min (6 steps) on 16 vCPUs (AMD EPYC), summing to 8.3 min.", "r²SCAN+rVV10 single point with band energies, 3 runs (28 atoms, 60 k-points, spin-polarised): from 35 s (bands at 28 k-points) to 48 s (bands at 27 k-points) on 16 vCPUs (AMD EPYC), summing to 2.1 min.", "Together these used 2.8 vCPU-hours."]}}